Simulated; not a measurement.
{"step": "TiCp2* + H* → Ti(Cp)* + CpH*", "abbreviations": {"CpH": "cyclopentadiene, C5H6", "Cp": "cyclopentadienyl, C5H5"}, "face": "Al₃Ti(110)", "about": "Part of a network of reactions for the thermal atomic layer deposition of Al3Ti on itself. The slab was cut from the crystal at rev-vdW-DF2's lattice (a = 3.833, c = 8.610 Å), and is 8.1 Å thick, with its lowest 57% of atoms held and Al outermost. In rev-vdW-DF2 it had the lowest surface energy of 23 endings of 9 low-index faces that aren't polar, each in its smallest cell, at chemical potentials midway between those of the film's equilibria with its two neighbouring solids. In rev-vdW-DF2's tests of this slab with Cl, CO and an adatom, a finer k-mesh than the energies' moved an energy of adsorption by up to 0.03 eV (1.9%), a wider cell (where the site was the same) by 0.007 eV (0.5%), and more held layers by 0.07 eV (4.5%), where the percentages are of those energies' mean size.", "method": "Plane-wave PAW DFT in our DFT code. rev-vdW-DF2 made the structures and vibrations, from starts that learned potentials proposed, and r²SCAN+rVV10, optB88-vdW and RPBE are single points on those structures. optB88-vdW is close kin to rev-vdW-DF2, so their agreement shows little, and RPBE has no dispersion, so it binds large fragments too weakly. A star marks what is adsorbed. Each fragment is alone in its cell on a clean face, where a film that grows is crowded and rough. Energies are electronic, with no zero-point energy unless they say so. The slab is Al88Ti24, with its lowest 64 atoms held, in a cell of 1.87 nm² by 27.5 Å, with a dipole correction. Its k-mesh is 2×2 shifted for structures and 2×2 shifted for energies, which are extrapolated from a Gaussian smearing of 0.2 eV. Each energy had a search for lower electronic states. rev-vdW-DF2's also tested for a magnet, and the other methods have spin only where it found one. Wavenumbers are with the slab held still, so by the reduced mass the stretch of a bond to one of its atoms is too low, by up to about half where that atom is much the lighter. Reactants and products are each at their lowest found, and apart, from runs that aren't among those timed here. Atoms count as bonded within 1.22 times the sum of their covalent radii plus 0.1 Å, and hollows of different stacking aren't told apart.", "search": "The learned potential PET-MAD began 64 scans, and refined the lowest. Another learned potential climbed from 32 copies of the lowest tops. A second search began from a low pose of TiCp2* that DFT had relaxed. DFT tried 6 of the lowest paths, and a lower one may exist. Moves between sites and conformers are taken to be faster than the step. One calculator jumped between all these structures, which is the likely cause of any warning on its trajectory's energy.", "known_errors": ["Against 15 barriers of small molecules on Ru, Rh, Ir and NiAl, derived from measurements (three are those of functionals that match molecular beams, one of them RPBE), the mean absolute error was 0.41 eV (46% of the mean size) in rev-vdW-DF2, 0.50 (55%) in r²SCAN+rVV10, 0.35 (39%) in optB88-vdW and 0.16 (18%) in RPBE. On average rev-vdW-DF2 put the 7 from the gas 0.56 eV (77%) too low, the 5 splittings on the surface 0.29 eV (31%) too low and the 3 recombinations 0.28 eV (22%) too high. In rev-vdW-DF2, 29 differences between them of over 0.2 eV (0.87 on average) were 58% off, and 86% had the right sign. So rev-vdW-DF2 missed our pass mark (0.2 eV and 25%, with differences under 50% off and 85% right in sign). RPBE met it. Trends between faces are barely tested. No measured case had a halogen, a precursor or a large ligand, or was on Mo or a silicide.", "In all 26 whole reactions that were checked against tabulated enthalpies (of metal halides, carbonyls and RuO₄), all four methods put the way from the gaseous precursor to the film too far uphill, by a mean 1.6 to 1.9 eV a molecule (47% to 57% of the mean size). Their spread doesn't show this error, and how it's shared among the steps is unknown.", "A random 162 steps were searched again on PET-MAD alone, about three times as hard and from another seed. In rev-vdW-DF2 its top was over 0.1 eV lower (about 14% of a typical barrier) in 24, and that much higher in 11. Only 10 of the lower ones were converged saddles that lead to the products, and those were at most 0.5 eV lower.", "As a test of the program alone, VASP made r²SCAN+rVV10 single points on the same structures for 1099 steps of smaller fragments without spin. Its barriers differed from our DFT code's by a mean 0.004 eV (0.6% of their mean size), and by at most 0.03."], "outcome": "The top is a saddle that was converged on DFT's forces, with a negative curvature along its mode. DFT relaxations from its two sides gave the structures before and after it. Those could stop at 0.05 eV/Å, so either may be a shelf and no true minimum. It's the highest point of a path of several stages, not all of which DFT followed. The reactants are still whole on both sides of this saddle, so it only changes how they're bound. ", "top_above_the_reactants_eV": {"rev-vdW-DF2": 0.82, "optB88-vdW": 0.75}, "reaction_energy_eV": {"rev-vdW-DF2": -0.3, "r²SCAN+rVV10": -0.44, "optB88-vdW": -0.33, "signs": "agree"}, "rates": {"about": "By transition-state theory, at kT/h over the highest in free energy of the top and the two sides, with no tunnelling, diffusion or count of equivalent paths. Where two fragments meet, a constant is per site, and is to be multiplied by both coverages. The adsorbate's atoms vibrate harmonically on a rigid slab, with imaginary modes and those under 50 cm⁻¹ raised to that, which understates the entropy of what is loosely bound.", "°C": [200, 300, 400], "forward": {"rev-vdW-DF2_zero_point_change_to_the_top_eV": 0.03, "rev-vdW-DF2_prefactor_over_the_top_at_300_°C_per_s": "3.1e+12", "log10_rate_constant_per_s": {"rev-vdW-DF2": [3.5, 5.1, 6.2], "r²SCAN+rVV10": [4.6, 6.0, 6.9], "optB88-vdW": [4.2, 5.6, 6.7], "RPBE": [5.1, 6.4, 7.3], "range": [1.6, 1.3, 1.1], "range_without_RPBE": [1.1, 0.9, 0.7]}}, "backward": {"rev-vdW-DF2_zero_point_change_to_the_top_eV": -0.1, "rev-vdW-DF2_prefactor_over_the_top_at_300_°C_per_s": "1.4e+12", "log10_rate_constant_per_s": {"rev-vdW-DF2": [1.4, 3.3, 4.6], "r²SCAN+rVV10": [0.9, 2.9, 4.3], "optB88-vdW": [1.6, 3.5, 4.8], "RPBE": [-1.5, 0.9, 2.6], "range": [3.1, 2.6, 2.2], "range_without_RPBE": [0.7, 0.6, 0.5]}}}, "in_rev-vdW-DF2": {"apart": {"TiCp2*": "Ti to 5 Al; C to 1 Al (×2)", "H*": "H to 2 Al and 1 Ti", "Ti(Cp)*": "Ti to 5 Al", "CpH*": "C to 1 Al (×2)"}, "along_the_path": {"before": {"eV_against_the_top_on_the_structures_mesh": -0.54, "parting_Ti1–C2_Å": 2.38, "forming_C10–H22_Å": 2.98, "bonded": "H to 2 Al and 1 Ti"}, "top": {"eV_against_the_top_on_the_structures_mesh": 0.0, "parting_Ti1–C2_Å": 2.41, "forming_C10–H22_Å": 2.69, "bonded": "Ti to 3 Al and 1 Ti; H to 2 Al and 1 Ti"}, "after": {"eV_against_the_top_on_the_structures_mesh": -0.64, "parting_Ti1–C2_Å": 2.83, "forming_C10–H22_Å": 2.36, "bonded": "Ti to 4 Al and 1 Ti; C to 1 Al; H to 2 Al and 1 Ti"}}, "at_the_top": {"bonds_to_the_slab_Å": {"Ti1–Al(s)": [2.99, 3.24, 3.29], "Ti1–Ti(s)": [3.4], "H22–Al(s)": [1.82, 1.91], "H22–Ti(s)": [1.93]}, "own_bonds_Å": {"Ti1–C2": 2.41, "Ti1–C4": 2.42, "C2–C4": 1.42, "C4–C6": 1.42, "C6–C8": 1.4, "C2–C10": 1.43, "C8–C10": 1.42, "Ti1–C12": 2.42, "Ti1–C14": 2.44, "C12–C14": 1.41, "Ti1–C16": 2.43, "C14–C16": 1.42, "Ti1–C18": 2.39, "C16–C18": 1.41, "Ti1–C20": 2.37, "C12–C20": 1.42, "C18–C20": 1.42}, "bader_charge_e": -0.74, "bader_charges_e": {"Ti1": 1.26, "C2": -0.18, "C4": -0.17, "C6": -0.09, "C8": -0.09, "C10": -0.24, "C12": -0.19, "C14": -0.13, "C16": -0.11, "C18": -0.15, "C20": -0.18}, "work_function_eV": {"clean": 4.31, "with_it": 3.78}, "d_band_centre_of_the_bonded_atoms_when_clean_eV": 1.23, "moment_of_the_cell_μB": 0.9, "largest_move_of_a_slab_atom_Å": 0.25, "wavenumbers_cm-1": "97i 46 50 65 92 103 125 127 141 166 214 240 284 309 326 566 575 581 585 687 689 733 763 774 785 802 810 819 824 829 846 850 874 907 948 1001 1002 1021 1029 1057 1062 1066 1074 1122 1131 1182 1247 1252 1339 1356 1366 1371 1417 1420 1423 1434 3054 3077 3093 3106 3131 3131 3139 3145 3151 3180", "structure_Å": "Ti1 0.00 0.00 2.13; C2 0.15 -1.95 3.54; H3 -0.80 -2.03 4.06; C4 1.25 -1.12 3.88; H5 1.31 -0.42 4.71; C6 2.37 -1.52 3.10; H7 3.36 -1.07 3.13; C8 2.00 -2.66 2.38; H9 2.70 -3.24 1.77; C10 0.62 -2.91 2.59; H11 0.06 -3.81 2.32; C12 -0.40 2.28 2.82; H13 0.10 3.16 2.42; C14 0.00 1.58 3.98; H15 0.90 1.78 4.56; C16 -1.00 0.61 4.26; H17 -0.99 -0.07 5.10; C18 -1.99 0.68 3.26; H19 -2.89 0.08 3.20; C20 -1.62 1.72 2.37; H21 -2.21 2.06 1.52; H22 0.70 -4.38 0.35; Ti(s) 0.45 -0.16 -1.23; Al(s) -2.00 -0.96 0.12; Al(s) 0.17 -2.56 0.07; Al(s) 0.72 2.33 0.00; Ti(s) -0.05 -5.18 -1.24; Al(s) 2.44 -4.49 -0.18"}}, "notes": ["Whatever has over nine atoms other than H is in a wider cell than the rest. Each energy is taken against its own cell's clean slab."], "run_times": ["a search for a fragment's poses with the learned potential PET-MAD (133 atoms): 1,039 s on 16 vCPUs (AMD EPYC).", "a search for a step's saddles with the learned potential PET-MAD, 3 runs (134 atoms): 5,558 to 7,720 s each on 16 vCPUs (Intel Xeon).", "rev-vdW-DF2 search for a saddle and its ends in our DFT code, with the learned potential PET-MAD choosing the steps, 7 runs (134 atoms): 404 to 4,580 s each on 16 vCPUs (AMD EPYC).", "rev-vdW-DF2 relaxation of a slab in our DFT code (112 atoms): 39 s on 16 vCPUs (AMD EPYC).", "rev-vdW-DF2 single point on a slab in our DFT code, with a search for lower electronic states, 3 runs (112 to 134 atoms): 21 to 579 s each on 16 vCPUs (AMD EPYC, Intel Xeon).", "r²SCAN+rVV10 single point on a slab in our DFT code, with a search for lower electronic states, 2 runs (112 to 134 atoms): 121 to 726 s each on 16 vCPUs (AMD EPYC, Intel Xeon).", "optB88-vdW single point on a slab in our DFT code, with a search for lower electronic states, 2 runs (112 to 134 atoms): 41 to 652 s each on 16 vCPUs (AMD EPYC, Intel Xeon).", "RPBE single point on a slab in our DFT code, with a search for lower electronic states, 2 runs (112 to 134 atoms): 27 to 114 s each on 16 vCPUs (AMD EPYC).", "searches for saddles and their ends with a learned potential, and not DFT (134 atoms): 41 s on one shared H100.", "rev-vdW-DF2 relaxation of a held top in our DFT code, with the learned potential PET-MAD choosing the steps (134 atoms): 210 s on 16 vCPUs (AMD EPYC).", "rev-vdW-DF2 force constants of an adsorbate by finite differences in our DFT code, 4 runs (134 atoms): 1,132 to 2,009 s each on 16 vCPUs (AMD EPYC, Intel Xeon)."]}